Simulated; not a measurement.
{"formula": "Sc2ZrP", "space_group": "Cmcm", "property": "magnetic moments under pressure", "method": {"name": "r²SCAN, from cells of slightly less and more volume with the shape and atoms relaxed, at 0 K", "program": "dft", "known_error": "In our tests of r²SCAN on three strongly magnetic metals, the net moment's fall with pressure was within 12% of the measured one in two of them, but three times too small in YFe₂, and in 29 crystals whose d ln m/d ln V was 1 or more, another meta-GGA found no magnetic order in half, and typically differed by a factor of two in the rest."}, "caution": "The crystal's structure or ground state is in some doubt; see the notes after the results.", "values": {"log_moment_slope_with_log_volume": 1.04, "hydrostatic_bulk_modulus_GPa": 95.3}, "structure": {"cell": {"a": 3.643, "b": 10.575, "c": 8.324}, "sites": [["Sc", "8f", 0, 0.1408, 0.048], ["Zr", "4c", 0, 0.4356, 0.25], ["P", "4c", 0, 0.7416, 0.25]], "relaxed_in": "r²SCAN", "starting_structure": "a calculated one from the Alexandria database"}, "ground_state": {"method": "r²SCAN", "program": "dft", "energy_above_hull_meV_per_atom": 17, "magnetic_order": "antiferromagnetic"}, "notes_on_the_results": {"notes": ["With 2% less and more volume (steps of 0.02 in ln V), and the shape and atoms relaxed, in the same magnetic order, the pressure changes by +1.98 and −1.83 GPa, which is a bulk modulus of 95.3 GPa. Each 1% of volume changes a by 0.30%, b by 0.42% and c by 0.29%.", "The integral of the spin density's size, which is 0.18 μB per atom, changes by −2.01% when squeezed and by +2.17% when stretched, so d ln m/d ln V is 1.04.", "The remaining notes are on the crystal's structure and ground state.", "Only some starts reach its moments, and DFT often gives such a metal moments that the real one lacks, so this one's may not be real."]}, "run_times": {"this_property": ["r²SCAN relaxation in a fixed cell, 7 runs (16 atoms, 280 k-points, spin-polarised): from 90 s to 2.6 min (both of those: 3 steps) on 16 vCPUs (AMD EPYC), summing to 15 min."]}}